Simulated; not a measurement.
{"subject": "a clean grain boundary", "material": "W (bcc)", "boundary": "Σ51 (1 1 10)[1-10] symmetric tilt boundary", "method": "Plane-wave PAW DFT in our DFT code, at 0 K, without vibrations or spin–orbit coupling. The cell is a periodic bicrystal of 160 atoms, with two equivalent boundaries about 13 Å apart. r²SCAN relaxed its atoms (to 0.01 eV/Å, from a shaken start in place of the program's test for saddles) and its third vector, with the other two held at r²SCAN's bulk lattice. The boundary's energy is the bicrystal's excess over the perfect crystal, on the same k-points in the plane. The work of separation is the energy to part one boundary into two faces in the same repeat, so it has no plastic work and no larger reconstruction. The faces are as the cut leaves them, and may keep part of the boundary. r²SCAN relaxed the faces on a coarser mesh, and their energy is on the bicrystal's. The values in PBEsol and RPBE are single points on r²SCAN's structures, scaled evenly to each method's own bulk volume. The bicrystal's mesh has 32 k-points, a Gaussian smearing of 0.15 eV is extrapolated to none, and the smooth cutoff's middle is 450 eV in r²SCAN, 450 eV in PBEsol and 450 eV in RPBE. The search for lower electronic states was on for these energies.", "search": "Potentials only proposed the structures. 1,001 trials, many with annealing, varied the grains' slide and the boundary's number of atoms, in repeats of up to 2 coincidence cells. Most ran on the learned potential NEP89, and the learned potential PET-MAD ranked the best. The first two searches, which were independent, ended on the same energy. r²SCAN relaxed 5 candidates, and this is the lowest that ended soundly, or the simplest within 0.003 J/m² plus 0.7% of it. The cut is the weakest that the potential found among 123 flat and wavy ones, with the two weakest compared in r²SCAN.", "lab_check": "This sort missed its lab check, of clean boundaries in metals. The median of three of our higher-energy boundaries stood for a polycrystal. The energies were measured hot, and ours are at 0 K. Works of separation are unchecked.", "our_tests": "These are of samples from all our crystals. Of 62 boundaries searched again, about three times as long and from other seeds, 4 fell by 3 to 5% in energy and no other by over 1%. In 30, grains 1.7 times as thick changed the energy by 1.3% on average (at most 6.5%), and the excess volume by 0.03 Å (10% of its mean). Relaxing 13 again, with no symmetry and the program's own tolerances and test for saddles, left 12 within 0.5%, while one grain of the other transformed. On six, VASP's r²SCAN was within 3% of our DFT code's in the work of separation, and in the energy within 4%, or 0.003 J/m² for a twin of 0.02.", "geometry": {"relation": "The upper grain is the lower one turned by 180° about the boundary's normal.", "disorientation_deg": 16.1, "lower_grain's_directions": {"x": "[1-10]", "y": "[55-1]"}, "r²SCAN_lattice_constants_A": [3.169, 3.169, 3.169], "in_series": ["symmetric tilt about [1-10], at 16.1° (the tilt angle, which is 0° on (001))"]}, "boundary_energy_J_m2": {"r²SCAN": 2.299, "PBEsol": 2.195, "RPBE": 2.042}, "work_of_separation_J_m2": {"r²SCAN": 6.17, "PBEsol": 6.34, "RPBE": 5.38}, "agreement": "The methods agree on the sign of the boundary's energy, and span 11% of r²SCAN's value. The methods agree on the sign of the work of separation, and span 16% of r²SCAN's value.", "r²SCAN_plain_faces": {"about": "r²SCAN relaxed the perfect crystal's slab, 14 Å thick or more and in its smallest repeat, at the flat cut on this plane that the potential found weakest. Where the grains' planes differ, it's the mean of their two slabs. The work to those faces is the work of that cleaving less the boundary's energy.", "work_of_cleaving_the_perfect_crystal_J_m2": 8.44, "work_of_separation_to_those_faces_J_m2": 6.14}, "r²SCAN_form": {"about": "A bond joins atoms within 3.83 Å. An atom is disturbed if its nearest shells, of twelve or more atoms, lie, as a root mean square, over a tenth of the shortest bond from their places in either grain. A hole's radius is the distance from its middle to the nearest nucleus. Counts are for one boundary.", "excess_volume_A3_per_A2": 0.22, "repeat_in_coincidence_cells": 2, "repeat's_area_A2": 101.4, "the_boundary's_plane_is": "a mirror", "disturbed_atoms_per_nm2": 27.6, "net_bonds_missing_per_nm2": 6.9, "bonds_cut_in_separation_per_nm2": 61.1, "shortest_distances_A": {"bicrystal": {"W–W": 2.45}, "bulk": {"W–W": 2.74}}, "roomiest_hole's_radius_A": {"bicrystal": 2.25, "bulk": 1.77}}, "r²SCAN_sites": {"about": "The 12 most disturbed of the boundary's unlike sites, and then the bulk's.", "columns": ["element", "height_over_the_boundary_A", "in_each_repeat", "bonds", "shortest_bond_A", "mean_bond_A", "voronoi_volume_A3", "bader_charge_e"], "rows": [["W", 0.0, 2, 13, 2.56, 3.04, 17.4, -0.03], ["W", 0.0, 1, 12, 2.65, 2.81, 15.2, -0.05], ["W", 0.0, 2, 15, 2.56, 3.11, 18.4, 0.1], ["W", 1.22, 2, 13, 2.45, 2.95, 16.2, -0.04], ["W", 2.54, 4, 13, 2.62, 2.93, 16.4, -0.05], ["W", 1.69, 2, 15, 2.79, 3.09, 19.0, 0.18], ["W", 0.0, 1, 12, 2.65, 2.8, 15.0, -0.08], ["W", 1.47, 4, 13, 2.65, 2.86, 15.5, -0.05], ["W", 4.03, 2, 13, 2.67, 2.91, 16.2, -0.05], ["W", 0.0, 1, 14, 2.8, 2.97, 16.9, 0.03], ["W", 2.91, 2, 15, 2.67, 3.03, 16.6, 0.1], ["W", 0.0, 1, 14, 2.79, 3.0, 17.1, -0.03], ["W", "bulk", null, 14, 2.74, 2.93, 15.9, 0.0]]}, "r²SCAN_other_forms": [{"repeat_in_coincidence_cells": 1, "boundary_energy_J_m2": 2.335, "excess_volume_A3_per_A2": 0.25}, {"repeat_in_coincidence_cells": 2, "boundary_energy_J_m2": 2.357, "excess_volume_A3_per_A2": 0.23}], "r²SCAN_structure": {"about": "The relaxed bicrystal, in Cartesian Å. One boundary lies at z = 12.77, and the other at about 0.", "cell": [[8.963, 0.0, 0.0], [4.482, 11.316, 0.0], [0.0, 0.0, 25.547]], "atoms": ["W 9.16 0.70 0.00", "W 7.84 3.07 0.00", "W 3.36 3.10 0.00", "W 5.60 5.29 0.00", "W 10.09 5.29 0.00", "W 7.84 7.51 0.00", "W 3.36 7.59 0.00", "W 5.82 9.73 0.00", "W 9.86 9.73 0.00", "W 6.54 0.69 0.00", "W 3.36 0.71 1.22", "W 5.59 2.96 1.47", "W 10.09 2.96 1.47", "W 3.36 5.23 1.58", "W 7.84 5.20 1.58", "W 10.10 7.43 1.67", "W 5.59 7.43 1.67", "W 12.33 9.82 1.69", "W 7.84 9.55 2.05", "W 5.62 0.48 2.53", "W 1.10 0.48 2.54", "W 7.84 2.72 2.91", "W 3.36 2.78 2.98", "W 5.59 5.02 3.14", "W 10.09 5.02 3.14", "W 3.36 7.27 3.28", "W 7.84 7.20 3.32", "W 10.10 9.39 3.59", "W 5.59 9.39 3.59", "W 7.84 0.30 4.03", "W 3.36 0.30 4.11", "W 5.61 2.54 4.47", "W 1.11 2.54 4.47", "W 7.84 4.76 4.69", "W 3.36 4.79 4.70", "W 10.09 7.00 4.92", "W 5.60 7.00 4.92", "W 12.32 9.20 5.19", "W 7.84 9.19 5.21", "W 5.60 0.10 5.60", "W 1.12 0.10 5.62", "W 7.84 2.32 6.00", "W 3.36 2.33 6.02", "W 5.60 4.56 6.27", "W 10.08 4.54 6.27", "W 3.36 6.77 6.50", "W 7.84 6.76 6.51", "W 10.08 8.99 6.76", "W 5.60 8.99 6.77", "W 12.33 11.22 7.16", "W 7.84 11.22 7.18", "W 5.60 2.12 7.57", "W 1.12 2.11 7.59", "W 7.85 4.32 7.85", "W 3.36 4.32 7.85", "W 10.08 6.52 8.07", "W 5.60 6.55 8.08", "W 12.33 8.78 8.30", "W 7.84 8.77 8.30", "W 10.09 11.02 8.66", "W 5.60 11.02 8.74", "W 7.86 1.92 9.18", "W 3.35 1.92 9.18", "W 5.60 4.12 9.45", "W 10.08 4.04 9.49", "W 3.35 6.30 9.63", "W 7.85 6.29 9.64", "W 10.08 8.54 9.80", "W 5.60 8.60 9.86", "W 12.35 10.84 10.24", "W 7.82 10.84 10.24", "W 5.60 1.77 10.72", "W 1.12 1.50 11.09", "W 7.85 3.89 11.11", "W 3.35 3.89 11.11", "W 5.60 6.12 11.19", "W 10.08 6.09 11.19", "W 3.35 8.36 11.30", "W 7.85 8.36 11.31", "W 10.09 10.61 11.55", "W 4.29 10.62 12.77", "W 5.60 8.25 12.77", "W 10.08 8.22 12.77", "W 7.85 6.03 12.77", "W 3.35 6.03 12.77", "W 5.60 3.81 12.77", "W 10.08 3.73 12.77", "W 7.62 1.59 12.77", "W 3.58 1.58 12.77", "W 6.91 10.62 12.77", "W 10.09 10.61 14.00", "W 7.85 8.36 14.24", "W 3.35 8.36 14.24", "W 10.08 6.09 14.35", "W 5.60 6.12 14.36", "W 3.35 3.89 14.44", "W 7.85 3.89 14.44", "W 1.12 1.50 14.46", "W 5.60 1.77 14.82", "W 7.82 10.84 15.30", "W 12.35 10.84 15.31", "W 5.60 8.60 15.69", "W 10.08 8.54 15.75", "W 7.85 6.29 15.91", "W 3.35 6.30 15.91", "W 10.08 4.04 16.05", "W 5.60 4.12 16.10", "W 3.35 1.92 16.37", "W 7.86 1.92 16.37", "W 5.60 11.02 16.80", "W 10.09 11.02 16.88", "W 7.84 8.77 17.24", "W 12.33 8.78 17.25", "W 5.60 6.55 17.47", "W 10.08 6.52 17.48", "W 3.36 4.32 17.69", "W 7.85 4.32 17.69", "W 1.12 2.11 17.96", "W 5.60 2.12 17.98", "W 7.84 11.22 18.37", "W 12.33 11.22 18.39", "W 5.60 8.99 18.78", "W 10.08 8.99 18.79", "W 7.84 6.76 19.04", "W 3.36 6.77 19.05", "W 10.08 4.54 19.28", "W 5.60 4.56 19.28", "W 3.36 2.33 19.53", "W 7.84 2.32 19.54", "W 1.12 0.10 19.93", "W 5.60 0.10 19.95", "W 7.84 9.19 20.34", "W 12.32 9.20 20.36", "W 5.60 7.00 20.63", "W 10.09 7.00 20.63", "W 3.36 4.79 20.84", "W 7.84 4.76 20.85", "W 1.11 2.54 21.07", "W 5.61 2.54 21.08", "W 3.36 0.30 21.44", "W 7.84 0.30 21.52", "W 5.59 9.39 21.95", "W 10.10 9.39 21.95", "W 7.84 7.20 22.22", "W 3.36 7.27 22.27", "W 10.09 5.02 22.41", "W 5.59 5.02 22.41", "W 3.36 2.78 22.57", "W 7.84 2.72 22.63", "W 1.10 0.48 23.01", "W 5.62 0.48 23.02", "W 7.84 9.55 23.50", "W 12.33 9.82 23.86", "W 5.59 7.43 23.88", "W 10.10 7.43 23.88", "W 7.84 5.20 23.96", "W 3.36 5.23 23.97", "W 10.09 2.96 24.08", "W 5.59 2.96 24.08", "W 3.36 0.71 24.32"]}, "run_times": ["search for the boundary's low forms, on the learned potential NEP89 (in LAMMPS) and the learned potential PET-MAD, 2 runs: 354 to 376 s each on 16 vCPUs (AMD EPYC).", "r²SCAN relaxation of the bulk, in our DFT code (1 atoms): 18 s on 16 vCPUs (AMD EPYC).", "r²SCAN relaxation of one form of the boundary, with single points of it and of the perfect crystal, in our DFT code, 3 runs (80 atoms): 445 to 1,173 s each on 16 vCPUs (AMD EPYC 9755, Intel Xeon).", "r²SCAN relaxation of one form of the boundary, with single points of it and of the perfect crystal, in our DFT code, 2 runs (160 to 170 atoms): 522 to 753 s each on 32 vCPUs (AMD EPYC 9755, Intel Xeon).", "r²SCAN single points of the bicrystal and the perfect crystal, in our DFT code, 2 runs (160 to 170 atoms): 874 to 4,914 s each on 32 vCPUs (AMD EPYC, AMD EPYC 9755).", "search for the weakest cut, on the learned potential PET-MAD (160 atoms): 236 s on 16 vCPUs (AMD EPYC).", "r²SCAN relaxation and single point of the cleaved cell, in our DFT code, 2 runs (160 atoms): 3,803 to 4,782 s each on 32 vCPUs (AMD EPYC 9755).", "PBEsol relaxation of the bulk, in our DFT code (1 atoms): 13 s on 16 vCPUs (AMD EPYC).", "PBEsol single points of the bicrystal and the perfect crystal, in our DFT code (160 atoms): 411 s on 32 vCPUs (AMD EPYC).", "PBEsol single point of the cleaved cell, in our DFT code (160 atoms): 1,285 s on 32 vCPUs (Intel Xeon).", "RPBE relaxation of the bulk, in our DFT code (1 atoms): 14 s on 16 vCPUs (AMD EPYC).", "RPBE single points of the bicrystal and the perfect crystal, in our DFT code (160 atoms): 1,263 s on 32 vCPUs (Intel Xeon).", "RPBE single point of the cleaved cell, in our DFT code (160 atoms): 1,367 s on 32 vCPUs (Intel Xeon).", "r²SCAN single points of the bicrystal and the perfect crystal, in our DFT code (80 atoms): 2,417 s on 16 vCPUs (Intel Xeon).", "search for the perfect crystal's weakest flat cut, on the learned potential PET-MAD (45 atoms): 21 s on 8 vCPUs (AMD EPYC).", "r²SCAN relaxation and single point of the cleaved cell, in our DFT code (45 atoms): 1,189 s on 16 vCPUs (Intel Xeon)."]}